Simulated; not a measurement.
{"formula": "Ag2ScInSe4", "space_group": "I-4", "property": "band gap", "method": {"name": "HSE06, without phonons or spin–orbit coupling, but for the values that name the coupling", "program": "dft", "known_error": "In our tests on 80 compounds of Cu or Ag, HSE06 missed the measured gap by 0.35 eV on average, and was usually too narrow."}, "notes": ["HSE06's band edges were sought on its k-mesh, at points where the ground state's bands lie at or near their edges, and where its own levels pointed to a narrower gap. So a place that symmetry doesn't fix is usually taken from those bands, and is only rough.", "Coordinates of k are in the reciprocal axes of the conventional cell."], "structure": {"cell": {"a": 6.064, "c": 11.917}, "sites": [["Ag", "2a", 0, 0, 0], ["Ag", "2c", 0, 0.5, 0.25], ["Sc", "2b", 0, 0, 0.5], ["In", "2d", 0, 0.5, 0.75], ["Se", "8g", 0.241, 0.2488, 0.624]], "relaxed_in": "r²SCAN+rVV10", "starting_structure": "a calculated one from the Alexandria database"}, "values": {"band_gap_eV": 2.17, "gap_type": "indirect", "valence_top_at": "near k = (0.35, 0.01, 0)", "conduction_bottom_at": "Γ", "least_direct_gap_eV": 2.23, "least_direct_gap_at": "Γ", "band_gap_with_spin_orbit_eV": 2.15}, "ground_state": {"method": "r²SCAN+rVV10", "program": "dft", "energy_above_hull_meV_per_atom": 99, "band_gap_eV": 1.56, "magnetic_order": "none"}, "notes_on_the_results": {"notes": ["The gap with spin–orbit coupling is HSE06's, less the 0.02 eV that the coupling takes from the gap in r²SCAN on this structure."]}, "run_times": {"this_property": ["HSE06 single point with band energies (8 atoms, 4×4×4 k-mesh, bands at 2 k-points): 24 s on 16 vCPUs (AMD EPYC).", "r²SCAN single point, 2 runs (8 atoms): 7 s (4×4×4 k-mesh) and 16 s (200 k-points) on 4 vCPUs (AMD EPYC).", "r²SCAN single point with band energies, 3 runs (8 atoms, 4×4×4 k-mesh): from 11 s (bands at 13 k-points) to 20 s (bands at 63 k-points) on 4 vCPUs (AMD EPYC), summing to 43 s.", "r²SCAN+SOC single point with band energies (8 atoms, 4×4×4 k-mesh, with a search for the band edges over many further k-points): 23 s on 16 vCPUs (AMD EPYC).", "Together these used 17 vCPU-minutes.", "Of these, the runs added for a study of the band edges with spin–orbit coupling (methods run: r²SCAN, r²SCAN+SOC) used 11 vCPU-minutes.", "A calculation may also rest on runs that weren't added for it."]}}